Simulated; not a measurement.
{"formula": "CuMg(SeO3)2", "space_group": "C2/m", "property": "effective masses", "method": {"name": "r²SCAN without spin–orbit coupling or phonons, as the bare bands' conductivity masses, averaged over each edge's carriers at 300 K", "program": "The DFT code and BoltzTraP2 26.3.1", "known_error": "We have no test on magnets or on bands as narrow as its electrons' and holes', whose masses depend strongly on the functional, and whose real carriers often hop as small polarons."}, "notes": ["A carrier's mass is the harmonic mean over directions.", "The distance to the next band is the least at one k-point, among the states within 0.1 eV of the edge.", "The masses are averaged over magnetic domains.", "The moments are held in their order, which a real crystal may have lost at 300 K. Another order, even of nearly the same energy, can halve or double a heavy mass.", "Values are capped at 50 mₑ. A heavier mass is only rough, and the interpolation's noise can make it far too light.", "The remaining notes are on the crystal's structure and ground state.", "r²SCAN binds monovalent Cu in oxides too weakly against divalent Cu and the metal, by about 0.1 eV for each Cu atom in our test against measurement. So it makes Cu₂O unstable against CuO and Cu, though the real one is stable.", "r²SCAN can choose the wrong magnetic order, or give one to a crystal that really has none."], "caution": "Some of these results are doubtful; see the notes after them.", "values": {"electron_mass_mₑ": 7.6, "electron_masses_by_direction_mₑ": {"along b": 2.7, "at 6° from [101]": "over 50", "at 23° from [10−1]": "over 50"}, "electron_density_of_states_mass_mₑ": 13, "effective_density_of_conduction_states_at_300_K_per_cm3": 1.1e+21, "distance_to_the_next_conduction_band_of_its_spin_eV": 2.37, "hole_mass_mₑ": 19, "hole_masses_by_direction_mₑ": {"at 3° from the normal to the ab plane": 14, "along b": 16, "at 3° from a": 46}, "hole_density_of_states_mass_mₑ": 15, "effective_density_of_valence_states_at_300_K_per_cm3": 1.5e+21, "distance_to_the_next_valence_band_of_its_spin_eV": 0.14}, "structure": {"cell": {"a": 8.3, "b": 5.286, "c": 6.196, "beta": 93.5}, "sites": [["Cu", "2a", 0, 0, 0], ["Mg", "2c", 0, 0, 0.5], ["Se", "4i", 0.3442, 0, 0.7939], ["O", "4i", 0.2435, 0, 0.5587], ["O", "8j", 0.0221, 0.2484, 0.2308]], "relaxed_in": "r²SCAN", "starting_structure": "a calculated one from the Open Quantum Materials Database"}, "ground_state": {"method": "r²SCAN", "program": "dft", "energy_above_hull_meV_per_atom": 38, "magnetic_order": "antiferromagnetic"}, "notes_on_the_results": {"notes": ["Electrons: 2.69 mₑ along b, 63 at 6° from [101] and 150 at 23° from [10−1], with a harmonic mean of 7.61. Their density-of-states mass, with all bands and valleys, is 12.7 mₑ. At the edge's own wavevector, the next band of its spin lies 3.11 eV higher. Among the states within 0.1 eV of the edge, that vertical distance falls to about 2.37 eV.", "The gap of these bands, 1.77 eV, is well under HSE06's, 3.82, but HSE06 can overstate the gaps of such compounds, so either may be the nearer.", "The magnetic cell is twice as large as the crystal's primitive cell. That folds the bands, so the next band can be the same one, brought from another wavevector.", "The remaining notes are on the crystal's structure and ground state.", "Without a U, the gap in r²SCAN of a compound with moments on an open d shell can be several times too narrow."]}, "run_times": {"this_property": ["r²SCAN single point with band energies, 4 runs (20 atoms, 144 k-points, spin-polarised): from 33 s (bands at 113 k-points) to 76 s (bands at 309 k-points) on 16 vCPUs (AMD EPYC), summing to 3.9 min.", "BoltzTraP2, band interpolation and Boltzmann transport (20 atoms, 12 bands, 382 irreducible k-points): 7 s on 4 vCPUs (AMD EPYC).", "Together these used 63 vCPU-minutes."]}}